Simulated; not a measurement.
{"formula": "SrCaB5O9Cl·H2O", "space_group": "P1", "property": "infrared spectrum", "method": {"name": "r²SCAN, from the harmonic vibrations at Γ and the Born charges", "program": "dft", "known_error": "In our tests of r²SCAN on 200 measured infrared and Raman lines of 41 crystals, half of the frequencies were within 1.6% and nine in ten within 7%, soft ones worst, but no intensity was compared with a measurement."}, "notes": ["By symmetry, the optical modes are 57A, seen in both Raman and infrared spectra.", "Only a few kinds of bond are examined in naming a mode's motion, so it may also stretch others.", "The lines are at their harmonic, transverse frequencies. Stability away from Γ wasn't calculated. Intensities are areas, averaged over directions and for a mole of the formula as it's written. A relative one has the largest as 100. Only the main shares of the kinetic energy are given.", "Harmonic stretches of bonds to H lie several per cent above the real ones.", "The remaining notes are on the crystal's structure and ground state.", "The gap in r²SCAN is typically 20 to 30% too narrow, by our tests."], "caution": "The crystal's structure or ground state is in some doubt; see the notes after the results.", "values": {"infrared_active_lines": 57, "strongest_line_cm-1": 975, "its_intensity_km_per_mol": 2366, "total_intensity_km_per_mol": 17135, "highest_polar_longitudinal_frequency_cm-1": 3504, "lines": [{"frequency_cm-1": 47, "symmetry": "A", "relative_intensity": 4, "raman_active": true, "kinetic_energy": "Sr 62%, Cl 16%, O 15%"}, {"frequency_cm-1": 69, "symmetry": "A", "relative_intensity": 0, "raman_active": true, "kinetic_energy": "Cl 46%, O 40%"}, {"frequency_cm-1": 115, "symmetry": "A", "relative_intensity": 1, "raman_active": true, "kinetic_energy": "Cl 50%, O 31%"}, {"frequency_cm-1": 122, "symmetry": "A", "relative_intensity": 6, "raman_active": true, "kinetic_energy": "Sr 33%, O 32%, Cl 16%"}, {"frequency_cm-1": 124, "symmetry": "A", "relative_intensity": 1, "raman_active": true, "kinetic_energy": "Sr 41%, O 21%, Cl 19%"}, {"frequency_cm-1": 145, "symmetry": "A", "relative_intensity": 1, "raman_active": true, "kinetic_energy": "O 35%, Cl 29%, Sr 17%"}, {"frequency_cm-1": 152, "symmetry": "A", "relative_intensity": 4, "raman_active": true, "kinetic_energy": "Ca 52%, O 24%, Sr 15%"}, {"frequency_cm-1": 161, "symmetry": "A", "relative_intensity": 4, "raman_active": true, "kinetic_energy": "O 40%, Ca 30%"}, {"frequency_cm-1": 168, "symmetry": "A", "relative_intensity": 0, "raman_active": true, "kinetic_energy": "O 61%, Ca 17%"}, {"frequency_cm-1": 184, "symmetry": "A", "relative_intensity": 0, "raman_active": true, "kinetic_energy": "O 85%"}, {"frequency_cm-1": 204, "symmetry": "A", "relative_intensity": 13, "raman_active": true, "kinetic_energy": "Ca 43%, O 38%"}, {"frequency_cm-1": 214, "symmetry": "A", "relative_intensity": 2, "raman_active": true, "kinetic_energy": "O 62%, Cl 20%", "motion": "shifts H₂O groups"}, {"frequency_cm-1": 222, "symmetry": "A", "relative_intensity": 3, "raman_active": true, "kinetic_energy": "Cl 43%, O 30%, Ca 19%"}, {"frequency_cm-1": 241, "symmetry": "A", "relative_intensity": 2, "raman_active": true, "kinetic_energy": "O 83%", "motion": "shifts H₂O groups"}, {"frequency_cm-1": 252, "symmetry": "A", "relative_intensity": 0, "raman_active": true, "kinetic_energy": "O 82%"}, {"frequency_cm-1": 286, "symmetry": "A", "relative_intensity": 4, "raman_active": true, "kinetic_energy": "O 54%, Ca 38%"}, {"frequency_cm-1": 334, "symmetry": "A", "relative_intensity": 0, "raman_active": true, "kinetic_energy": "O 87%"}, {"frequency_cm-1": 337, "symmetry": "A", "relative_intensity": 0, "raman_active": true, "kinetic_energy": "O 91%"}, {"frequency_cm-1": 357, "symmetry": "A", "relative_intensity": 0, "raman_active": true, "kinetic_energy": "O 89%"}, {"frequency_cm-1": 373, "symmetry": "A", "relative_intensity": 0, "raman_active": true, "kinetic_energy": "O 85%"}, {"frequency_cm-1": 427, "symmetry": "A", "relative_intensity": 0, "raman_active": true, "kinetic_energy": "O 84%, B 15%"}, {"frequency_cm-1": 446, "symmetry": "A", "relative_intensity": 0, "raman_active": true, "kinetic_energy": "O 83%, B 16%"}, {"frequency_cm-1": 460, "symmetry": "A", "relative_intensity": 0, "raman_active": true, "kinetic_energy": "O 90%"}, {"frequency_cm-1": 484, "symmetry": "A", "relative_intensity": 0, "raman_active": true, "kinetic_energy": "O 81%, B 19%"}, {"frequency_cm-1": 525, "symmetry": "A", "relative_intensity": 2, "raman_active": true, "kinetic_energy": "O 73%, B 17%"}, {"frequency_cm-1": 543, "symmetry": "A", "relative_intensity": 4, "raman_active": true, "kinetic_energy": "H 71%, O 24%", "motion": "turns H₂O groups"}, {"frequency_cm-1": 571, "symmetry": "A", "relative_intensity": 1, "raman_active": true, "kinetic_energy": "O 72%, B 24%"}, {"frequency_cm-1": 603, "symmetry": "A", "relative_intensity": 0, "raman_active": true, "kinetic_energy": "O 75%, B 24%"}, {"frequency_cm-1": 617, "symmetry": "A", "relative_intensity": 5, "raman_active": true, "kinetic_energy": "O 55%, B 38%"}, {"frequency_cm-1": 638, "symmetry": "A", "relative_intensity": 4, "raman_active": true, "kinetic_energy": "O 63%, B 34%"}, {"frequency_cm-1": 651, "symmetry": "A", "relative_intensity": 1, "raman_active": true, "kinetic_energy": "O 73%, B 24%"}, {"frequency_cm-1": 665, "symmetry": "A", "relative_intensity": 5, "raman_active": true, "kinetic_energy": "B 50%, O 39%"}, {"frequency_cm-1": 681, "symmetry": "A", "relative_intensity": 11, "raman_active": true, "kinetic_energy": "B 60%, O 36%"}, {"frequency_cm-1": 708, "symmetry": "A", "relative_intensity": 5, "raman_active": true, "kinetic_energy": "H 68%, O 18%", "motion": "turns H₂O groups"}, {"frequency_cm-1": 727, "symmetry": "A", "relative_intensity": 6, "raman_active": true, "kinetic_energy": "O 77%"}, {"frequency_cm-1": 750, "symmetry": "A", "relative_intensity": 12, "raman_active": true, "kinetic_energy": "O 62%, B 26%"}, {"frequency_cm-1": 780, "symmetry": "A", "relative_intensity": 10, "raman_active": true, "kinetic_energy": "H 51%, O 36%"}, {"frequency_cm-1": 814, "symmetry": "A", "relative_intensity": 16, "raman_active": true, "kinetic_energy": "O 53%, B 30%, H 17%"}, {"frequency_cm-1": 819, "symmetry": "A", "relative_intensity": 6, "raman_active": true, "kinetic_energy": "O 65%, B 31%"}, {"frequency_cm-1": 848, "symmetry": "A", "relative_intensity": 5, "raman_active": true, "kinetic_energy": "O 56%, B 42%", "motion": "stretches B–O"}, {"frequency_cm-1": 865, "symmetry": "A", "relative_intensity": 33, "raman_active": true, "kinetic_energy": "O 55%, B 42%", "motion": "stretches B–O"}, {"frequency_cm-1": 907, "symmetry": "A", "relative_intensity": 17, "raman_active": true, "kinetic_energy": "B 62%, O 38%", "motion": "stretches B–O"}, {"frequency_cm-1": 917, "symmetry": "A", "relative_intensity": 56, "raman_active": true, "kinetic_energy": "B 53%, O 46%", "motion": "stretches B–O"}, {"frequency_cm-1": 938, "symmetry": "A", "relative_intensity": 33, "raman_active": true, "kinetic_energy": "B 58%, O 42%", "motion": "stretches B–O"}, {"frequency_cm-1": 975, "symmetry": "A", "relative_intensity": 100, "raman_active": true, "kinetic_energy": "B 60%, O 40%", "motion": "stretches B–O"}, {"frequency_cm-1": 1004, "symmetry": "A", "relative_intensity": 69, "raman_active": true, "kinetic_energy": "B 56%, O 44%", "motion": "stretches B–O"}, {"frequency_cm-1": 1099, "symmetry": "A", "relative_intensity": 1, "raman_active": true, "kinetic_energy": "B 63%, O 36%", "motion": "stretches B–O"}, {"frequency_cm-1": 1111, "symmetry": "A", "relative_intensity": 5, "raman_active": true, "kinetic_energy": "O 59%, B 40%", "motion": "stretches B–O"}, {"frequency_cm-1": 1140, "symmetry": "A", "relative_intensity": 22, "raman_active": true, "kinetic_energy": "O 51%, B 49%", "motion": "stretches B–O"}, {"frequency_cm-1": 1164, "symmetry": "A", "relative_intensity": 1, "raman_active": true, "kinetic_energy": "B 68%, O 31%", "motion": "stretches B–O"}, {"frequency_cm-1": 1318, "symmetry": "A", "relative_intensity": 61, "raman_active": true, "kinetic_energy": "B 73%, O 27%", "motion": "stretches B–O"}, {"frequency_cm-1": 1352, "symmetry": "A", "relative_intensity": 34, "raman_active": true, "kinetic_energy": "B 75%, O 25%", "motion": "stretches B–O"}, {"frequency_cm-1": 1412, "symmetry": "A", "relative_intensity": 31, "raman_active": true, "kinetic_energy": "B 67%, O 32%", "motion": "stretches B–O"}, {"frequency_cm-1": 1442, "symmetry": "A", "relative_intensity": 17, "raman_active": true, "kinetic_energy": "B 71%, O 28%", "motion": "stretches B–O"}, {"frequency_cm-1": 1645, "symmetry": "A", "relative_intensity": 14, "raman_active": true, "kinetic_energy": "H 91%", "motion": "bends H₂O groups"}, {"frequency_cm-1": 3437, "symmetry": "A", "relative_intensity": 47, "raman_active": true, "kinetic_energy": "H 95%", "motion": "stretches O–H"}, {"frequency_cm-1": 3491, "symmetry": "A", "relative_intensity": 42, "raman_active": true, "kinetic_energy": "H 94%", "motion": "stretches O–H"}]}, "structure": {"cell": {"a": 6.384, "b": 6.464, "c": 6.621, "alpha": 75.85, "beta": 60.99, "gamma": 60.75}, "sites": [["Sr", "1a", 0.0281, -0.0275, -0.0132], ["Ca", "1a", 0.8871, 0.4576, 0.4484], ["H", "1a", -0.1093, 0.5753, 0.9981], ["H", "1a", 0.1861, 0.4042, 0.9389], ["B", "1a", 0.3522, 0.9789, 0.3301], ["B", "1a", 0.3779, 0.5693, 0.439], ["B", "1a", 0.4911, 0.1296, 0.5397], ["B", "1a", 0.5918, 0.0258, 0.8785], ["B", "1a", 0.9554, 0.8992, 0.4814], ["O", "1a", 0.0365, 0.5427, 0.0333], ["O", "1a", 0.1063, 0.0323, 0.3193], ["O", "1a", 0.1312, 0.6404, 0.4551], ["O", "1a", 0.2855, 0.1394, 0.497], ["O", "1a", 0.3972, 0.109, 0.8036], ["O", "1a", 0.4733, 0.7298, 0.4053], ["O", "1a", 0.5402, 0.3427, 0.4697], ["O", "1a", 0.5494, 0.0113, 0.1018], ["O", "1a", 0.7475, 0.9305, 0.4293], ["O", "1a", 0.8524, 0.9661, 0.7203], ["Cl", "1a", 0.6253, 0.5113, 0.9138]], "relaxed_in": "r²SCAN", "starting_structure": "a calculated one from the Materials Project"}, "ground_state": {"method": "r²SCAN", "program": "dft", "energy_above_hull_meV_per_atom": 0, "magnetic_order": "none"}, "notes_on_the_results": {"notes": ["The Born charges, as means over directions and each element's atoms, are 2.55 for Sr, 2.45 for Ca, 0.59 for H, 2.35 for B, −1.68 for O and −1.15 for Cl. A line's dipole needn't follow from the mean Born charges, since their principal values run from 0.34 to 1.09 for H, from 1.02 to 2.93 for B and from −2.89 to −0.92 for O.", "The remaining notes are on the crystal's structure and ground state.", "The crystal's relaxation moved far from the starting structure."]}, "run_times": {"this_property": ["r²SCAN DFPT Γ-point phonons, permittivity and Born charges with their ground state (20 atoms, 4×4×4 k-mesh, further k-points of its own for the field's response): 59 s on 16 vCPUs (AMD EPYC)."]}}